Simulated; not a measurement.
{"formula": "LaRuB4", "space_group": "Pbam", "property": "electric field gradients and quadrupole couplings", "method": {"name": "r²SCAN", "program": "dft", "known_error": "In our tests on 74 crystals, 83 quadrupole couplings of various elements lay typically 10% from the measured ones, and within 25% four times in five, though small ones can be far off."}, "notes": ["The gradients are for atoms at rest. Vzz is the tensor's principal value of largest size. A coupling is the size of eQVzz/h, for the isotope's tabulated quadrupole moment Q (Stone, IAEA, INDC(NDS)-0833, 2021). A site's number counts its element's sites in the structure's order."], "caution": "Some of these results are doubtful; see the notes after them.", "structure": {"cell": {"a": 6.115, "b": 11.851, "c": 3.69}, "sites": [["La", "4g", 0.1255, 0.1508, 0], ["Ru", "4g", 0.1365, 0.4092, 0], ["B", "4h", 0.0229, 0.686, 0.5], ["B", "4h", 0.1091, 0.5444, 0.5], ["B", "4h", 0.1438, 0.9683, 0.5], ["B", "4h", 0.2217, 0.8188, 0.5]], "relaxed_in": "r²SCAN", "starting_structure": "a calculated one from the Alexandria database"}, "values": {"sites": {"La": {"Vzz_1e21_V_per_m2": 5.13, "asymmetry": 0.26, "isotope": "139La", "quadrupole_coupling_size_MHz": 25.6, "highest_NQR_line_MHz": 5.44}, "Ru": {"Vzz_1e21_V_per_m2": 6.07, "asymmetry": 0.19, "isotope": "101Ru", "quadrupole_coupling_size_MHz": 67.5, "highest_NQR_line_MHz": 20.1}, "B1": {"Vzz_1e21_V_per_m2": -0.57, "asymmetry": 0.62, "Vzz_axis": "towards a neighbouring B", "isotope": "11B", "quadrupole_coupling_size_MHz": 0.56, "highest_NQR_line_MHz": 0.298}, "B2": {"Vzz_1e21_V_per_m2": 1.17, "asymmetry": 0.49, "Vzz_axis": "along c", "isotope": "11B", "quadrupole_coupling_size_MHz": 1.15, "highest_NQR_line_MHz": 0.597}, "B3": {"Vzz_1e21_V_per_m2": 0.58, "asymmetry": 0.95, "Vzz_axis": "along c", "isotope": "11B", "quadrupole_coupling_size_MHz": 0.565, "highest_NQR_line_MHz": 0.323}, "B4": {"Vzz_1e21_V_per_m2": 0.09, "asymmetry": 0.39, "Vzz_axis": "along c", "isotope": "11B", "quadrupole_coupling_size_MHz": 0.086, "highest_NQR_line_MHz": 0.044}}}, "ground_state": {"method": "r²SCAN", "program": "dft", "energy_above_hull_meV_per_atom": 95, "magnetic_order": "none"}, "notes_on_the_results": {"notes": ["At B4, a coarser mesh of k-points changes the gradient by 7%.", "By Löwdin's projections, B1's p orbital along the axis of Vzz holds 0.85 electrons, and the two across it 0.81 each on average; B2's p orbital along the axis of Vzz holds 0.81 electrons, and the two across it 0.87 each on average; B3's p orbital along the axis of Vzz holds 0.82 electrons, and the two across it 0.83 each on average. These counts move charge from anions to cations, so they compare only between sites with like neighbours, and to about 0.03 electron. In our tests an imbalance of under 0.2 electron followed the gradient poorly.", "At La and Ru, a coarser mesh of k-points may change the gradient by up to a quarter, or by 0.04 × 10²¹ V/m² where it is small.", "Where the asymmetry is near 1, Vzz's sign and axis say little."]}, "run_times": {"this_property": ["r²SCAN single point with electric field gradients, 2 runs (24 atoms): 9 s (324 k-points) and 20 s (704 k-points) on 16 vCPUs.", "r²SCAN single point (24 atoms, 324 k-points): 11 s on 16 vCPUs (AMD EPYC).", "Together these used 11 vCPU-minutes."]}}